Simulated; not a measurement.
{"formula": "CrMn2Ni9", "space_group": "P4/mmm", "property": "electric field gradients and quadrupole couplings", "method": {"name": "r²SCAN", "program": "our DFT code", "known_error": "In our tests on 74 crystals, none a known magnet or with a U, 83 quadrupole couplings lay typically 10% from the measured ones, but small ones can be far off, and in four salts with nearly degenerate d orbitals Fe's Mössbauer splittings were mostly 1.6 to 3 times too large."}, "notes": ["The gradients are for atoms at rest. Vzz is the tensor's principal value of largest size. A coupling is the size of eQVzz/h, for the isotope's tabulated quadrupole moment Q (Stone, IAEA, INDC(NDS)-0833, 2021). A site's number counts its element's sites in the structure's order.", "The gradient at Ni1, Ni2, Ni3 and Ni4 is less sure than the known error says. In our repeats of gradients over 0.3 × 10²¹ V/m² that passed our other checks, our DFT code's and VASP's sizes differed by over a quarter at 17 of 48 sites of Ni and 12 of 44 of Ir, against 4% of all others.", "The gradients are those of the magnetic state, whose order, uneven filling of the orbitals or slight distortion can give a site a gradient or an asymmetry that the structure's symmetry forbids. Where it makes a site's atoms differ, the largest is given. An NQR line leaves out the hyperfine field of that order, which would split it.", "The remaining notes are on the crystal's structure and ground state.", "r²SCAN puts the magnetic metals Cr, Fe and Co too low in energy beside many of their compounds, so one that has been made can seem unstable, most of all where that element is among its competing phases.", "r²SCAN can give a metal moments that are too large, or that the real one lacks, and can choose the wrong order."], "caution": "Some of these results are doubtful; see the notes after them.", "values": {"sites": {"Cr": {"Vzz_1e21_V_per_m2": 1.7, "asymmetry": 0.0, "isotope": "53Cr", "quadrupole_coupling_size_MHz": 6.17, "highest_NQR_line_MHz": 3.09}, "Mn": {"Vzz_1e21_V_per_m2": 0.24, "asymmetry": 0.0, "Vzz_axis": "along c", "isotope": "55Mn", "quadrupole_coupling_size_MHz": 1.91, "highest_NQR_line_MHz": 0.573}, "Ni1": {"Vzz_1e21_V_per_m2": -0.16, "asymmetry": 0.0, "isotope": "61Ni", "quadrupole_coupling_size_MHz": 0.609, "highest_NQR_line_MHz": 0.305}, "Ni2": {"Vzz_1e21_V_per_m2": 0.92, "asymmetry": 0.34, "isotope": "61Ni", "quadrupole_coupling_size_MHz": 3.6, "highest_NQR_line_MHz": 1.84}, "Ni3": {"Vzz_1e21_V_per_m2": 1.18, "asymmetry": 0.0, "isotope": "61Ni", "quadrupole_coupling_size_MHz": 4.63, "highest_NQR_line_MHz": 2.31}, "Ni4": {"Vzz_1e21_V_per_m2": 0.47, "asymmetry": 0.71, "isotope": "61Ni", "quadrupole_coupling_size_MHz": 1.83, "highest_NQR_line_MHz": 0.987}}}, "structure": {"cell": {"a": 3.537, "c": 10.642}, "sites": [["Cr", "1a", 0, 0, 0], ["Mn", "2g", 0, 0, 0.3333], ["Ni", "1c", 0.5, 0.5, 0], ["Ni", "2e", 0, 0.5, 0.5], ["Ni", "2h", 0.5, 0.5, 0.3325], ["Ni", "4i", 0, 0.5, 0.1646]], "relaxed_in": "r²SCAN", "starting_structure": "a calculated one from the Alexandria database"}, "ground_state": {"method": "r²SCAN", "program": "our DFT code", "energy_above_hull_meV_per_atom": 10, "magnetic_order": "ferromagnetic"}, "notes_on_the_results": {"notes": ["At Mn, a coarser mesh of k-points changes the gradient by 8%.", "By Löwdin's projections, Mn's d orbitals hold 5.71 electrons, and dxy + dx²−y² − (dxz + dyz)/2 − dz² is +0.01, with z along the axis of Vzz. These counts move charge from anions to cations, so they compare only between sites with like neighbours, and to about 0.03 electron. A positive imbalance makes Vzz more positive, but uneven p orbitals, which aren't counted, often outweigh it.", "At Cr, Ni1, Ni2, Ni3 and Ni4, a coarser mesh of k-points may change the gradient by up to a quarter, or by 0.04 × 10²¹ V/m² where it is small."]}, "run_times": {"this_property": ["Our DFT code, r²SCAN single point with electric field gradients, 2 runs (12 atoms, spin-polarised): 48 s (726 k-points) and 72 s (1,352 k-points) on 16 vCPUs (AMD EPYC).", "Our DFT code, r²SCAN single point (12 atoms, 726 k-points, spin-polarised): 60 s on 16 vCPUs (AMD EPYC).", "Together these used 48 vCPU-minutes."]}}